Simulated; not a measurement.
{"material": "amorphous Hf₀.₉Lu₀.₁O₁.₉₅ on Si", "family": "amorphous insulators on silicon, germanium and other cubic channels", "design": {"channel": "Si", "host": "Hf", "guest": "Lu", "share": 0.1, "nitrogen": 0}, "what": "one cell of amorphous Hf₀.₉Lu₀.₁O₁.₉₅", "formula": "Hf32Lu4O70", "method": "Quenched from the melt with the learned potential PET-MAD, which also gave the vibrations, and relaxed with its cell in r²SCAN (our DFT code). The gap with vibrations is from one snapshot, so its difference from the gap at rest is noisy. A gap is at Γ. It passes over one filled level for every 20 anions, and up to as many empty ones that are spread over fewer than ten atoms. The optical permittivity is from r²SCAN in VASP.", "check_against_measurements": {"summary": "This method failed its check, against internal photoemission from one group on 12 channels and photoemission from seven groups on silicon. Between channels, a change in the insulator's conduction edge over the channel's valence edge was 0.68 eV off (root mean square), where 0.5 was allowed and predicting no change gives 0.70. A change of insulator was 0.69 eV off for electrons, against 0.64, and 0.87 for holes, against 0.92. Without silica, both were about twice as far off as predicting no change. Against internal photoemission, the conduction edges of insulators other than silica lay 0.5 eV too low on silicon, on average, and 0.5 eV too high on germanium. Barriers for holes were 0.7 eV too high on average, and Al₂O₃'s and HfO₂'s on silicon 0.9 to 2.3 eV too high. Nine of the alloy channels weren't compared, SiGe among them. The channel's gap, which the barrier for electrons subtracts, is unchecked, as are the density, the permittivity and the bonds.", "properties": {}}, "caveats": ["By our own rule, a cell is partly crystallised if its cations' strongest Bragg peak is over half a perfect crystal's. Glassy ones have 0.15 to 0.4 of it, and some lie between.", "The hybrid's gaps of these glasses can miss those of real films by about 2 eV either way. Silica's is 9.9 eV against a measured 8.9 (Afanas'ev and Stesmans, 2000)."], "quench_ps": 13.8, "partly_crystallised": false, "density_g_cm3": 8.713, "optical_permittivity_zz": 3.928, "gap_ev": {"r2scan": 4.562, "hse06": 5.673, "dielectric_dependent_pbe0": 6.469, "dielectric_dependent_pbe0_with_vibrations": 6.225}, "cations": {"Hf": {"anions_around": 6.312, "median_bond_angstrom": 2.098}, "Lu": {"anions_around": 7.0, "median_bond_angstrom": 2.226}}, "largest_force_left_ev_angstrom": 0.047, "structure_from_learned_potential": {"lattice_angstrom": [[11.294, 0.0, 0.0], [0.0, 11.294, 0.0], [0.0, 0.0, 11.294]], "sites_fractional": [["Hf", 0.5194, 0.7914, 0.9944], ["Hf", 0.113, 0.2935, 0.7222], ["Hf", 0.8846, 0.6518, 0.4371], ["O", 0.0677, 0.4625, 0.675], ["O", 0.931, 0.4484, 0.1665], ["Lu", 0.0844, 0.5038, 0.2986], ["O", 0.5829, 0.3662, 0.9367], ["Hf", 0.5435, 0.8622, 0.4367], ["O", 0.1675, 0.798, 0.1608], ["O", 0.9735, 0.3366, 0.8334], ["O", 0.11, 0.7974, 0.6305], ["O", 0.2145, 0.1861, 0.0119], ["O", 0.4725, 0.1689, 0.9832], ["Lu", 0.8524, 0.62, 0.1166], ["O", 0.9842, 0.8247, 0.3975], ["O", 0.7713, 0.293, 0.0928], ["O", 0.2791, 0.6587, 0.5573], ["O", 0.0059, 0.9015, 0.8555], ["O", 0.7733, 0.5694, 0.3133], ["Hf", 0.9428, 0.8342, 0.7013], ["O", 0.9779, 0.727, 0.0149], ["Hf", 0.6526, 0.5332, 0.936], ["O", 0.2897, 0.2779, 0.7232], ["O", 0.0996, 0.1184, 0.7791], ["O", 0.6217, 0.7184, 0.3854], ["Lu", 0.686, 0.7013, 0.656], ["Hf", 0.1634, 0.7611, 0.4544], ["Hf", 0.3196, 0.5809, 0.9229], ["O", 0.2969, 0.0718, 0.2186], ["Hf", 0.4118, 0.2226, 0.5776], ["Hf", 0.4478, 0.9579, 0.7004], ["O", 0.4749, 0.9301, 0.0894], ["O", 0.0175, 0.9481, 0.0674], ["O", 0.8264, 0.3461, 0.6523], ["O", 0.2826, 0.5473, 0.1024], ["O", 0.8427, 0.2236, 0.3058], ["Hf", 0.326, 0.032, 0.3844], ["O", 0.2581, 0.1381, 0.5202], ["O", 0.4657, 0.1335, 0.7351], ["Hf", 0.9352, 0.3556, 0.0083], ["Hf", 0.5916, 0.5902, 0.27], ["O", 0.4341, 0.5377, 0.3277], ["O", 0.7033, 0.5285, 0.7616], ["O", 0.6775, 0.9711, 0.4005], ["Hf", 0.5836, 0.2704, 0.0991], ["Hf", 0.8397, 0.8514, 0.9656], ["O", 0.5019, 0.6966, 0.1611], ["Hf", 0.8232, 0.11, 0.1489], ["O", 0.3302, 0.7479, 0.0085], ["O", 0.963, 0.655, 0.7387], ["Hf", 0.1435, 0.0328, 0.6113], ["O", 0.051, 0.6184, 0.49], ["O", 0.7872, 0.8206, 0.7876], ["O", 0.2777, 0.9539, 0.6928], ["O", 0.0976, 0.4165, 0.0221], ["Hf", 0.396, 0.3636, 0.3184], ["Hf", 0.6619, 0.4098, 0.6026], ["O", 0.9655, 0.18, 0.0444], ["O", 0.3844, 0.8569, 0.3517], ["O", 0.9008, 0.9983, 0.2763], ["O", 0.5992, 0.3657, 0.2636], ["O", 0.7814, 0.0077, 0.01], ["O", 0.0495, 0.2213, 0.5765], ["Hf", 0.8969, 0.2795, 0.4968], ["O", 0.8189, 0.797, 0.5449], ["Hf", 0.9842, 0.8399, 0.2123], ["Hf", 0.8913, 0.489, 0.7493], ["O", 0.3346, 0.398, 0.9322], ["O", 0.3535, 0.3839, 0.5013], ["O", 0.4996, 0.8774, 0.8449], ["O", 0.4939, 0.615, 0.9082], ["O", 0.8225, 0.8072, 0.1518], ["Hf", 0.3209, 0.6964, 0.1938], ["O", 0.949, 0.4182, 0.3949], ["Hf", 0.8539, 0.9611, 0.4484], ["Hf", 0.244, 0.3498, 0.0821], ["O", 0.7325, 0.3615, 0.4436], ["Hf", 0.0827, 0.075, 0.9518], ["O", 0.6454, 0.1308, 0.1914], ["Hf", 0.792, 0.3902, 0.2673], ["O", 0.4139, 0.3135, 0.1476], ["O", 0.8079, 0.5644, 0.5743], ["O", 0.4608, 0.0199, 0.5179], ["Hf", 0.3957, 0.5252, 0.5951], ["O", 0.2293, 0.9653, 0.9614], ["O", 0.9689, 0.979, 0.5949], ["Hf", 0.1429, 0.6255, 0.6877], ["O", 0.4383, 0.1985, 0.383], ["O", 0.4944, 0.3851, 0.6994], ["O", 0.5639, 0.5629, 0.569], ["O", 0.301, 0.5389, 0.7443], ["O", 0.6792, 0.5228, 0.1157], ["O", 0.2154, 0.6473, 0.3271], ["O", 0.5872, 0.2491, 0.5564], ["Hf", 0.4394, 0.2852, 0.8412], ["O", 0.8435, 0.5019, 0.935], ["O", 0.6944, 0.7221, 0.9768], ["Hf", 0.3565, 0.0511, 0.0584], ["O", 0.2231, 0.37, 0.265], ["O", 0.5436, 0.823, 0.6095], ["O", 0.1809, 0.9433, 0.4482], ["Lu", 0.6488, 0.173, 0.3934], ["O", 0.1726, 0.6748, 0.8617], ["O", 0.9757, 0.6575, 0.2595], ["Hf", 0.1386, 0.8074, 0.9822], ["O", 0.8108, 0.1243, 0.5035]]}, "structure_after_r2scan": {"lattice_angstrom": [[11.206, 0.023, -0.18], [0.023, 11.264, -0.247], [-0.18, -0.247, 11.38]], "sites_fractional": [["Hf", 0.5116, 0.8015, 0.9994], ["Hf", 0.1121, 0.292, 0.7276], ["Hf", 0.8828, 0.6403, 0.4381], ["O", 0.065, 0.4598, 0.6817], ["O", 0.9328, 0.4445, 0.1676], ["Lu", 0.083, 0.502, 0.2991], ["O", 0.5854, 0.3694, 0.9397], ["Hf", 0.5421, 0.8531, 0.4375], ["O", 0.1669, 0.7959, 0.1684], ["O", 0.968, 0.3341, 0.8319], ["O", 0.1094, 0.8002, 0.6385], ["O", 0.2127, 0.1904, 0.006], ["O", 0.4795, 0.1679, 0.9717], ["Lu", 0.8559, 0.6174, 0.1144], ["O", 0.9819, 0.8197, 0.4008], ["O", 0.7721, 0.2919, 0.0925], ["O", 0.2794, 0.657, 0.567], ["O", 0.0052, 0.9067, 0.8633], ["O", 0.7731, 0.5646, 0.3052], ["Hf", 0.9419, 0.8377, 0.7048], ["O", 0.9765, 0.7299, 0.0164], ["Hf", 0.6491, 0.5401, 0.9294], ["O", 0.2903, 0.2773, 0.7187], ["O", 0.1024, 0.1174, 0.7797], ["O", 0.6222, 0.7063, 0.3947], ["Lu", 0.6885, 0.701, 0.6527], ["Hf", 0.1624, 0.7566, 0.4625], ["Hf", 0.3162, 0.5824, 0.9256], ["O", 0.283, 0.0653, 0.2229], ["Hf", 0.4125, 0.2237, 0.5741], ["Hf", 0.4551, 0.9599, 0.7025], ["O", 0.4748, 0.9476, 0.0909], ["O", 0.0147, 0.9532, 0.0779], ["O", 0.8289, 0.3497, 0.6418], ["O", 0.285, 0.5471, 0.0998], ["O", 0.8877, 0.2346, 0.2984], ["Hf", 0.3207, 0.0257, 0.3834], ["O", 0.2578, 0.1366, 0.5165], ["O", 0.4746, 0.1372, 0.7279], ["Hf", 0.9304, 0.3528, 0.006], ["Hf", 0.5906, 0.5891, 0.2592], ["O", 0.4268, 0.544, 0.3074], ["O", 0.7051, 0.529, 0.7575], ["O", 0.6779, 0.9566, 0.4028], ["Hf", 0.5852, 0.2658, 0.0938], ["Hf", 0.8351, 0.8517, 0.9689], ["O", 0.5044, 0.7083, 0.1632], ["Hf", 0.8402, 0.1095, 0.1552], ["O", 0.328, 0.7502, 0.0179], ["O", 0.9576, 0.6562, 0.7363], ["Hf", 0.1448, 0.0346, 0.6099], ["O", 0.0531, 0.6168, 0.4973], ["O", 0.7862, 0.8245, 0.7881], ["O", 0.2849, 0.9598, 0.6866], ["O", 0.0943, 0.4144, 0.0216], ["Hf", 0.4005, 0.3638, 0.3142], ["Hf", 0.6633, 0.4103, 0.5934], ["O", 0.9651, 0.1792, 0.0397], ["O", 0.3817, 0.8471, 0.3469], ["O", 0.9022, 0.9964, 0.2842], ["O", 0.5896, 0.3864, 0.2435], ["O", 0.7761, 0.008, 0.0181], ["O", 0.0513, 0.22, 0.577], ["Hf", 0.9029, 0.2806, 0.4857], ["O", 0.8224, 0.7933, 0.5493], ["Hf", 0.9859, 0.839, 0.2165], ["Hf", 0.8917, 0.4877, 0.7533], ["O", 0.3374, 0.3974, 0.9326], ["O", 0.3596, 0.3867, 0.4942], ["O", 0.4884, 0.8801, 0.8478], ["O", 0.4879, 0.6182, 0.9058], ["O", 0.822, 0.8056, 0.1529], ["Hf", 0.3235, 0.6966, 0.2047], ["O", 0.9417, 0.4367, 0.4021], ["Hf", 0.8565, 0.954, 0.4508], ["Hf", 0.2465, 0.3565, 0.0773], ["O", 0.7269, 0.3458, 0.4293], ["Hf", 0.0802, 0.0708, 0.9495], ["O", 0.6618, 0.1452, 0.2064], ["Hf", 0.7931, 0.3844, 0.2647], ["O", 0.4069, 0.273, 0.1513], ["O", 0.7978, 0.5607, 0.5653], ["O", 0.4662, 0.0204, 0.5097], ["Hf", 0.3941, 0.5218, 0.606], ["O", 0.2285, 0.9673, 0.9743], ["O", 0.9668, 0.9804, 0.6003], ["Hf", 0.1392, 0.6255, 0.6896], ["O", 0.4377, 0.1974, 0.3812], ["O", 0.496, 0.3863, 0.6995], ["O", 0.558, 0.5627, 0.5718], ["O", 0.2932, 0.5338, 0.7485], ["O", 0.6776, 0.5374, 0.1041], ["O", 0.214, 0.6467, 0.3315], ["O", 0.5903, 0.2469, 0.5577], ["Hf", 0.4449, 0.2859, 0.8385], ["O", 0.8426, 0.5024, 0.9356], ["O", 0.6871, 0.7306, 0.9701], ["Hf", 0.3534, 0.0712, 0.0681], ["O", 0.2286, 0.3763, 0.2589], ["O", 0.5457, 0.8252, 0.6095], ["O", 0.1788, 0.9377, 0.4496], ["Lu", 0.6377, 0.1499, 0.4009], ["O", 0.1693, 0.6779, 0.8649], ["O", 0.9789, 0.6557, 0.259], ["Hf", 0.1395, 0.8093, 0.9923], ["O", 0.8164, 0.1258, 0.487]]}, "run_times": ["r²SCAN and HSE06 on the channel's crystal in our DFT code (8 atoms): 26 s on 16 vCPUs (Intel Xeon).", "melt, quench and vibrations of the glass with PET-MAD, 6 runs (106 atoms): 2,102 to 2,278 s each on 4 vCPUs (AMD EPYC).", "r²SCAN relaxation of the glass in our DFT code, 6 runs (106 atoms): 373 to 878 s each on 16 vCPUs (AMD EPYC, Intel Xeon).", "levels of the glass in our DFT code, once with HSE06 and twice with dielectric-dependent PBE0, 6 runs (106 atoms): 499 to 894 s each on 16 vCPUs (AMD EPYC, Intel Xeon).", "melt and quench of the insulator on the channel with PET-MAD, 10 runs (216 atoms): 891 to 3,690 s each on 16 vCPUs (AMD EPYC).", "r²SCAN relaxation of the stack in our DFT code, 10 runs (216 atoms): 220 to 406 s each on 16 vCPUs (Intel Xeon)."]}